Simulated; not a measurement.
{"formula": "VMoIrPt", "space_group": "Pmmm", "property": "orbital make-up of the electronic states", "method": {"name": "r²SCAN, with Löwdin's projections of the states", "program": "our DFT code", "known_error": "In our tests on 61 crystals, our DFT code and VASP agreed within 0.05 eV on a centre and 1 point on a share nine times in ten, but another choice of orbitals often changes a share by 10 to 60% of itself, and typically moves a centre by 0.1 eV, or by 0.3 for an early metal's d and 0.7 for a metal's p."}, "notes": ["Our DFT code projects the states on free atoms' orbitals, made orthogonal by Löwdin's method, and our own script averages over energy, so counts and shares are approximate.", "A shell's centre is the mean energy of the middle 80% of its filled states, over all its element's atoms, and its marks are the means around their 10% and 90% points. Its count includes its share of the bonds, so a formally empty shell has one too.", "Energies are from the Fermi level, and states are counted down to −12 eV, or −17 for V 3d and Mo 4d. A shell may have gaps between its marks, so its centre is a mean and needn't be a level. Weight in a distant band can pull a mark far out, and the centre too.", "Densities of states are of both spins, and are converged to about 5%, except beside narrow peaks and in dips. Those at the Fermi level are averaged over about 0.1 eV, so beside a steep edge they take in its tail.", "The rest of the states lies in shells that aren't named, such as most elements' outer s, or in no orbital, as between the atoms. Most metals' empty p shells aren't projected on, so their neighbours' counts and shares take in part of that weight.", "These states are calculated without spin–orbit coupling, which would split Ir 5d and Pt 5d."], "structure": {"cell": {"a": 3.823, "b": 3.859, "c": 3.896}, "sites": [["V", "1a", 0, 0, 0], ["Mo", "1f", 0.5, 0.5, 0], ["Ir", "1g", 0, 0.5, 0.5], ["Pt", "1d", 0.5, 0, 0.5]], "relaxed_in": "r²SCAN", "starting_structure": "a calculated one from the Alexandria database"}, "values": {"filled_shells": {"V 3d": {"electrons_per_atom": 3.8, "centre_eV": -2.02, "lower_mark_eV": -5.4, "upper_mark_eV": -0.4}, "Mo 4d": {"electrons_per_atom": 5.3, "centre_eV": -2.92, "lower_mark_eV": -6.0, "upper_mark_eV": -0.6}, "Ir 5d": {"electrons_per_atom": 7.9, "centre_eV": -3.55, "lower_mark_eV": -6.0, "upper_mark_eV": -1.3}, "Pt 5d": {"electrons_per_atom": 8.8, "centre_eV": -4.51, "lower_mark_eV": -6.2, "upper_mark_eV": -1.9}}, "states_at_the_fermi_level_per_eV_per_atom": 0.51, "mean_states_per_eV_per_atom_in_ranges_from_the_fermi_level": {"−1.5 to 0 eV": 0.93, "−0.3 to 0 eV": 0.58, "0 to 0.3 eV": 0.52, "0 to 1.5 eV": 0.95}, "shares_at_the_fermi_level_percent": {"V 3d": 35, "Mo 4d": 32, "Ir 5d": 14, "Pt 5d": 10, "the rest": 10}, "states_at_the_fermi_level_per_eV_per_atom_of_its_element": {"V 3d": 0.73, "Mo 4d": 0.65, "Ir 5d": 0.28, "Pt 5d": 0.2}}, "ground_state": {"method": "r²SCAN", "program": "our DFT code", "energy_above_hull_meV_per_atom": 51, "magnetic_order": "none"}, "notes_on_the_results": {"notes": ["Within 1.5 eV of the Fermi level the density of states, per eV and atom and averaged over about 0.1 eV, is highest (1.33) at the upper end of that range. Within 1.5 eV of the Fermi level it is lowest (0.50) at +0.05 eV."]}, "run_times": {"this_property": ["Our DFT code, r²SCAN single point with density of states (4 atoms, 9×9×9 k-mesh, 17×17×17 k-mesh for the density of states): 29 s on 4 vCPUs (AMD EPYC)."]}}